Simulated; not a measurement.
{"series": "Si2Cl6* → SiCl2SiCl3* + Cl* on C54-TiSi₂(111)", "what_changes": "the layer that covers the face", "about": "These values are gathered from the members' own records, and the series may have further members that aren't given here. A pair of members is compared in the methods that have both. The methods disagree on it if two put it in opposite orders, each by more than any stated margin, and it's otherwise too close to tell if one is within that margin. Signs are counted likewise. A percentage is null where the mean size is within the margin. Agreement between methods doesn't show that they're right.", "quantities": [{"quantity": "the top above the free molecule, in eV", "methods_and_checks": ["Plane-wave PAW DFT. rev-vdW-DF2 made the structures and vibrations, from starts that learned potentials proposed, and r²SCAN+rVV10, optB88-vdW and RPBE are single points on those structures. optB88-vdW is close kin to rev-vdW-DF2, so their agreement shows little. RPBE has no dispersion, so it binds large fragments too weakly, to the slab and to each other. A star marks what is adsorbed. Energies are electronic, with no zero-point energy unless they say so. PET-MAD ran with D3 dispersion. A covered cell keeps its whole layer, and no barrier to getting through that is counted. Against 15 barriers of small molecules on Ru, Rh, Ir and NiAl, derived from measurements (three are those of functionals that match molecular beams, one of them RPBE), the mean absolute error was 0.41 eV (46% of the mean size) in rev-vdW-DF2, 0.50 (55%) in r²SCAN+rVV10, 0.35 (39%) in optB88-vdW and 0.16 (18%) in RPBE. On average rev-vdW-DF2 put the 7 from the gas 0.56 eV (77%) too low, the 5 splittings on the surface 0.29 eV (31%) too low and the 3 recombinations 0.28 eV (22%) too high. In rev-vdW-DF2, 29 differences between them of over 0.2 eV (0.87 on average) were 58% off, and 86% had the right sign. So rev-vdW-DF2 missed our pass mark (0.2 eV and 25%, with differences under 50% off and 85% right in sign). RPBE met it. Trends between faces are barely tested. No measured case had a halogen, a precursor or a large ligand, or was on Mo or a silicide. That check is of clean faces. Among spectators only two values were checked, water's binding among O on Ru and CO's barrier to burning among O on Rh (with 0.44 of a layer, against the measured 0.5), and the mean absolute error was 0.18 eV (20% of the mean size) in rev-vdW-DF2, 0.33 (37%) in r²SCAN+rVV10, 0.18 (21%) in optB88-vdW and 0.27 (30%) in RPBE. These are too few for a pass."], "members": [{"member": "none", "rev-vdW-DF2": -0.08, "r²SCAN+rVV10": 0.06, "optB88-vdW": -0.18, "RPBE": 1.27}, {"member": "C6H6*, 3 in the cell, or 1.7 a nm² (C6H6 is benzene, C6H6)", "rev-vdW-DF2": -0.4, "r²SCAN+rVV10": -0.26, "optB88-vdW": -0.62, "RPBE": 1.26}, {"member": "I*, 7 in the cell, or 5.1 a nm²", "note": "On the lowest proposed path DFT couldn't converge this step's saddle, so the barrier is only an estimate, which may be too high or too low. Its own record lists doubts. ", "r²SCAN+rVV10": 2.05, "optB88-vdW": 1.63, "RPBE": 4.02}, {"member": "Cl*, 12 in the cell, or 8.8 a nm²", "note": "Its own record lists doubts. ", "rev-vdW-DF2": 1.41, "r²SCAN+rVV10": 1.68, "optB88-vdW": 1.28, "RPBE": 3.45}, {"member": "Si*, 12 in the cell, or 8.8 a nm²", "note": "The reactants are still whole on both sides of this saddle, so it only changes how they're bound.", "rev-vdW-DF2": -0.1, "r²SCAN+rVV10": 0.02, "optB88-vdW": -0.23, "RPBE": 1.32}]}]}